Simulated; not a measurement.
{"formula": "Mg8ZnN6", "space_group": "P6_3/mcm", "property": "refractive index and optical absorption", "method": {"name": "r²SCAN by independent particles, moved to HSE06's gap, without excitons, local fields, phonons or spin–orbit coupling", "program": "dft", "known_error": "In our tests on 54 crystals with direct gaps over 1.2 eV, it missed the refractive index measured below the gap by 3% on average, while Abbe numbers were about a quarter too high, and absorption near the edge was often only half the measured."}, "notes": ["The onsets share the error of HSE06's gap. In our tests on 150 semiconductors to which it gave 1 to 4 eV, HSE06 missed the measured gap by 0.3 eV on average, and was up to about 1 eV too narrow in ionic ones.", "The remaining notes are on the crystal's structure and ground state.", "The gap in r²SCAN is typically 20 to 30% too narrow, by our tests."], "structure": {"cell": {"a": 5.941, "c": 12.168}, "sites": [["Mg", "4c", "1/3", "2/3", 0.25], ["Mg", "12k", 0.3288, 0, 0.0796], ["Zn", "2a", 0, 0, 0.25], ["N", "2b", 0, 0, 0], ["N", "4d", "1/3", "2/3", 0], ["N", "6g", 0.3304, 0, 0.25]], "relaxed_in": "r²SCAN", "starting_structure": "a calculated one from the Alexandria database"}, "values": {"refractive_index_at_long_wavelengths": 2.18, "electronic_permittivity": 4.74, "refractive_index_at_589_nm": 2.33, "refractive_index_at_589_nm_by_polarisation": {"across c": 2.32, "along c": 2.37}, "birefringence_at_long_wavelengths": 0.102, "birefringence_at_589_nm": 0.048, "abbe_number": null, "onset_of_direct_absorption_at_1_per_μm_eV": 2.22, "onset_above_band_gap_eV": 0.04, "onset_of_direct_absorption_at_10_per_μm_eV": 3.62, "direct_absorption_at_589_nm_per_μm": 0, "efficiency_of_an_ideal_solar_cell_0.5_μm_thick_by_direct_absorption_percent": 16.9}, "ground_state": {"method": "r²SCAN", "program": "dft", "energy_above_hull_meV_per_atom": 51, "magnetic_order": "none"}, "notes_on_the_results": {"notes": ["Every transition is moved up by 0.65 eV, which makes the least direct gap 2.18 eV, as in HSE06. That is also its band gap.", "The transition across r²SCAN's least direct gap, at Γ, is allowed: its Kane energy 2|p|²/m is 3.11 eV, as a mean over polarisations (4.7 across c and 0.00 along c). That is summed over the 4 transitions within about 0.03 eV of the lowest.", "Some polarisation reaches 1 per μm at 2.20 eV, and at 3.04 eV all of them do, a spread of 0.84 eV. By axis, it is first reached at 2.20 eV across c and 3.04 eV along c.", "Up to 9 eV, the mean ε₂, smoothed, has a peak of 6.9 at 6.0 eV.", "The mean index rises by 0.0885 from 656 to 486 nm, for an Abbe number of 15.1, which doesn't count, since the crystal absorbs at or near those wavelengths.", "Sunlight (AM1.5G) offers 11.0 mA/cm² above the band gap of 2.18 eV, of which a film 500 nm thick on a mirror, with no reflection at its front, absorbs 9.8. With only the radiative loss of a perfect absorber with that gap, a film's efficiency would be 16.9%."]}, "run_times": {"this_property": ["HSE06 single point (30 atoms, 32 k-points): 25 s on 16 vCPUs (AMD EPYC).", "r²SCAN single point with independent-particle optics, 2 runs (30 atoms, 75 k-points): 13 s (1 k-point for the optics, 42 empty bands) and 6.1 min (83 empty bands) on 4 vCPUs (AMD EPYC).", "Together these used 32 vCPU-minutes."]}}